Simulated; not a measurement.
{"formula": "Ac3Cu2GaO9", "space_group": "P-3m1", "property": "effective masses", "method": {"name": "r²SCAN without spin–orbit coupling or phonons, as the bare bands' conductivity masses, averaged over each edge's carriers at 300 K", "program": "The DFT code and BoltzTraP2 26.3.1", "known_error": "We have no test on magnets, whose masses depend strongly on the functional."}, "notes": ["A carrier's mass is the harmonic mean over directions.", "The distance to the next band is the least at one k-point, among the states within 0.1 eV of the edge.", "The moments are held in their order, which a real crystal may have lost at 300 K. Another order, even of nearly the same energy, can halve or double a heavy mass.", "The remaining notes are on the crystal's structure and ground state.", "r²SCAN can choose the wrong magnetic order, or give one to a crystal that really has none."], "caution": "Some of these results are doubtful; see the notes after them.", "values": {"electron_mass_mₑ": 0.55, "electron_masses_by_direction_mₑ": {"in the ab plane": 0.52, "along c": 0.6}, "electron_density_of_states_mass_mₑ": 1.4, "effective_density_of_conduction_states_at_300_K_per_cm3": 4e+19, "conduction_bottom_at": "L", "distance_to_the_next_conduction_band_of_its_spin_eV": 0.86, "hole_mass_mₑ": 0.96, "hole_masses_by_direction_mₑ": {"in the ab plane": 1.0, "along c": 0.87}, "hole_density_of_states_mass_mₑ": 1.6, "effective_density_of_valence_states_at_300_K_per_cm3": 5.2e+19, "valence_top_at": "K", "distance_to_the_next_valence_band_of_its_spin_eV": 0.71}, "structure": {"cell": {"a": 5.559, "c": 6.793}, "sites": [["Cu", "2d", "1/3", "2/3", 0.3343], ["Ga", "1a", 0, 0, 0], ["Ac", "1b", 0, 0, 0.5], ["Ac", "2d", "1/3", "2/3", 0.8327], ["O", "3f", 0.5, 0, 0.5], ["O", "6i", 0.1662, 0.8338, 0.1664]], "relaxed_in": "r²SCAN", "starting_structure": "a calculated one from the Alexandria database"}, "ground_state": {"method": "r²SCAN", "program": "dft", "energy_above_hull_meV_per_atom": 22, "magnetic_order": "antiferromagnetic"}, "notes_on_the_results": {"notes": ["The gap of these bands, 0.31 eV, is well under HSE06's, 1.63, but HSE06 can overstate the gaps of such compounds, so either may be the nearer.", "The real crystal may be a metal, without these band edges.", "The remaining notes are on the crystal's structure and ground state.", "Without a U, the gap in r²SCAN of a compound with moments on an open d shell can be several times too narrow."]}, "run_times": {"this_property": ["r²SCAN single point with band energies, 6 runs (15 atoms, 288 k-points, spin-polarised): from 45 s (bands at 38 k-points) to 3.0 min (bands at 320 k-points) on 16 vCPUs (Intel Xeon), summing to 14 min.", "BoltzTraP2, band interpolation and Boltzmann transport (15 atoms, 8 bands, 745 irreducible k-points): 20 s on 4 vCPUs (AMD EPYC).", "Together these used 3.8 vCPU-hours."]}}